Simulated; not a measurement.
{"formula": "Ni2PdO4", "space_group": "Cmmm", "property": "infrared spectrum", "method": {"name": "r²SCAN+U (U = 2.4 eV on Ni), from the harmonic vibrations at Γ and the Born charges, with those charges from Berry phases, and with the electronic permittivity in HSE06", "program": "dft", "known_error": "In our tests of r²SCAN on 200 measured infrared and Raman lines of 41 crystals, half of the frequencies were within 1.6% and nine in ten within 7%, soft ones worst, but no intensity was compared with a measurement; none of those tests was on a magnet."}, "notes": ["In our tests HSE06's electronic permittivity was 5% below the measured one in MnO, and 7 to 25% below PBEsol+U's in four oxides.", "By symmetry, the optical modes are 2Ag + 2B1g + B2g + B3g, seen in Raman spectra alone; 3B1u + 4B2u + 4B3u, seen in infrared spectra alone; and Au, seen in neither.", "Only a few kinds of bond are examined in naming a mode's motion, so it may also stretch others.", "The lines are at their harmonic, transverse frequencies. Stability away from Γ wasn't calculated. Intensities are areas, averaged over directions and for a mole of the formula as it's written. A relative one has the largest as 100, and is null where symmetry forbids the line. Brackets give the direction of the field that is absorbed. Only the main shares of the kinetic energy are given.", "The remaining notes are on the crystal's structure and ground state.", "In our tests on oxides of divalent Mn or Ni, the gap in r²SCAN with a U was mostly too narrow, by up to 1.8 eV.", "r²SCAN+U can choose the wrong magnetic order, or give one to a crystal that really has none."], "structure": {"cell": {"a": 5.885, "b": 8.462, "c": 2.998}, "sites": [["Ni", "4e", 0.25, 0.25, 0], ["Pd", "2c", 0.5, 0, 0.5], ["O", "4g", 0.2756, 0, 0], ["O", "4j", 0, 0.2643, 0.5]], "relaxed_in": "r²SCAN+U (U = 2.4 eV on Ni)", "starting_structure": "a calculated one from the Alexandria database"}, "values": {"infrared_active_lines": 11, "strongest_line_cm-1": 542, "its_intensity_km_per_mol": 1225, "total_intensity_km_per_mol": 3510, "highest_polar_longitudinal_frequency_cm-1": 661, "lines": [{"frequency_cm-1": 142, "symmetry": "B3u (∥ a)", "relative_intensity": 0, "raman_active": false, "kinetic_energy": "Ni 71%, Pd 24%"}, {"frequency_cm-1": 190, "symmetry": "Au", "relative_intensity": null, "raman_active": false, "kinetic_energy": "Ni 100%"}, {"frequency_cm-1": 198, "symmetry": "B1u (∥ c)", "relative_intensity": 5, "raman_active": false, "kinetic_energy": "Ni 50%, Pd 39%"}, {"frequency_cm-1": 222, "symmetry": "B2u (∥ b)", "relative_intensity": 1, "raman_active": false, "kinetic_energy": "Ni 76%, Pd 21%"}, {"frequency_cm-1": 250, "symmetry": "B3u (∥ a)", "relative_intensity": 8, "raman_active": false, "kinetic_energy": "Ni 79%"}, {"frequency_cm-1": 289, "symmetry": "B1g", "relative_intensity": null, "raman_active": true, "kinetic_energy": "O 100%", "motion": "stretches Ni–O"}, {"frequency_cm-1": 302, "symmetry": "B2u (∥ b)", "relative_intensity": 22, "raman_active": false, "kinetic_energy": "Ni 80%"}, {"frequency_cm-1": 317, "symmetry": "B3g", "relative_intensity": null, "raman_active": true, "kinetic_energy": "O 100%", "motion": "stretches Ni–O"}, {"frequency_cm-1": 409, "symmetry": "B3u (∥ a)", "relative_intensity": 39, "raman_active": false, "kinetic_energy": "O 89%", "motion": "stretches Ni–O"}, {"frequency_cm-1": 419, "symmetry": "B1u (∥ c)", "relative_intensity": 37, "raman_active": false, "kinetic_energy": "O 89%", "motion": "stretches Ni–O"}, {"frequency_cm-1": 454, "symmetry": "B2u (∥ b)", "relative_intensity": 13, "raman_active": false, "kinetic_energy": "O 92%", "motion": "stretches Ni–O"}, {"frequency_cm-1": 517, "symmetry": "B1g", "relative_intensity": null, "raman_active": true, "kinetic_energy": "O 100%", "motion": "stretches Ni–O"}, {"frequency_cm-1": 526, "symmetry": "Ag", "relative_intensity": null, "raman_active": true, "kinetic_energy": "O 100%", "motion": "stretches Pd–O"}, {"frequency_cm-1": 529, "symmetry": "B2g", "relative_intensity": null, "raman_active": true, "kinetic_energy": "O 100%", "motion": "stretches Pd–O"}, {"frequency_cm-1": 542, "symmetry": "B1u (∥ c)", "relative_intensity": 100, "raman_active": false, "kinetic_energy": "O 77%, Pd 23%", "motion": "stretches Pd–O"}, {"frequency_cm-1": 568, "symmetry": "Ag", "relative_intensity": null, "raman_active": true, "kinetic_energy": "O 100%", "motion": "stretches Pd–O"}, {"frequency_cm-1": 581, "symmetry": "B2u (∥ b)", "relative_intensity": 46, "raman_active": false, "kinetic_energy": "O 75%, Pd 24%", "motion": "stretches Pd–O"}, {"frequency_cm-1": 608, "symmetry": "B3u (∥ a)", "relative_intensity": 14, "raman_active": false, "kinetic_energy": "O 76%, Pd 23%", "motion": "stretches Pd–O"}]}, "ground_state": {"method": "r²SCAN+U", "program": "dft", "energy_above_hull_meV_per_atom": 13, "magnetic_order": "antiferromagnetic"}, "notes_on_the_results": {"notes": ["The Born charges, as means over directions and each element's atoms, are 2.21 for Ni, 2.93 for Pd and −1.84 for O. A line's dipole needn't follow from the mean Born charges, since their principal values run from 1.17 to 3.23 for Ni, from 1.34 to 4.82 for Pd and from −2.79 to −1.08 for O."]}, "run_times": {"this_property": ["r²SCAN+U finite-difference Γ-point phonons with their ground state (7 atoms, 224 k-points, spin-polarised): 44 s on 16 vCPUs (AMD EPYC).", "r²SCAN+U single point with Berry-phase polarisation, 7 runs (7 atoms, 360 k-points, spin-polarised): 29 to 46 s each on 4 vCPUs (Intel Xeon), summing to 4.8 min.", "r²SCAN+U single point with Berry-phase polarisation, 4 runs (7 atoms, 360 k-points, spin-polarised): 12 to 42 s each on 16 vCPUs (Intel Xeon), summing to 97 s.", "HSE06 single point (7 atoms, 54 k-points, spin-polarised): 15 s on 16 vCPUs (Intel Xeon).", "HSE06 DFPT permittivity and Born charges with their ground state (7 atoms, 54 k-points, further k-points of its own for the field's response, spin-polarised): 3.3 min on 16 vCPUs (Intel Xeon).", "Together these used 1.9 vCPU-hours."]}}